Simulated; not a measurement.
{"formula": "Ca3Mg4Pd4", "space_group": "Immm", "property": "electric field gradients and quadrupole couplings", "method": {"name": "r²SCAN", "program": "our DFT code", "known_error": "In our tests on 74 crystals, 83 quadrupole couplings of various elements lay typically 10% from the measured ones, and within 25% four times in five, though small ones can be far off."}, "notes": ["The gradients are for atoms at rest. Vzz is the tensor's principal value of largest size. A coupling is the size of eQVzz/h, for the isotope's tabulated quadrupole moment Q (Stone, IAEA, INDC(NDS)-0833, 2021). A site's number counts its element's sites in the structure's order."], "caution": "Some of these results are doubtful; see the notes after them.", "values": {"sites": {"Ca1": {"Vzz_1e21_V_per_m2": 0.32, "asymmetry": 0.89, "isotope": "43Ca", "quadrupole_coupling_size_MHz": 0.317, "highest_NQR_line_MHz": 0.062}, "Ca2": {"Vzz_1e21_V_per_m2": -2.58, "asymmetry": 0.88, "isotope": "43Ca", "quadrupole_coupling_size_MHz": 2.55, "highest_NQR_line_MHz": 0.501}, "Mg": {"Vzz_1e21_V_per_m2": -0.52, "asymmetry": 0.32, "Vzz_axis": "at 35° to its shortest bond (to Pd)", "isotope": "25Mg", "quadrupole_coupling_size_MHz": 2.48, "highest_NQR_line_MHz": 0.731}, "Pd1": {"Vzz_1e21_V_per_m2": -6.54, "asymmetry": 0.47, "isotope": "105Pd", "quadrupole_coupling_size_MHz": 104, "highest_NQR_line_MHz": 30.1}, "Pd2": {"Vzz_1e21_V_per_m2": -3.21, "asymmetry": 0.56, "isotope": "105Pd", "quadrupole_coupling_size_MHz": 51.1, "highest_NQR_line_MHz": 14.6}}}, "structure": {"cell": {"a": 4.225, "b": 7.854, "c": 14.369}, "sites": [["Ca", "2a", 0, 0, 0], ["Ca", "4j", 0.5, 0, 0.383], ["Mg", "8l", 0, 0.3064, 0.327], ["Pd", "4h", 0, 0.1773, 0.5], ["Pd", "4i", 0, 0, 0.2264]], "relaxed_in": "r²SCAN", "starting_structure": "a calculated one from the Alexandria database"}, "ground_state": {"method": "r²SCAN", "program": "our DFT code", "energy_above_hull_meV_per_atom": 49, "magnetic_order": "none"}, "notes_on_the_results": {"notes": ["The gradient at Pd1 and Pd2 is what is left of large parts that cancel. In our repeats of gradients over 0.3 × 10²¹ V/m² that passed our other checks, our DFT code's and VASP's sizes differed by over a quarter at 3 of 36 sites of Pd and 12 of 55 of Pt.", "At Ca1, Ca2, Pd1 and Pd2, a coarser mesh of k-points may change the gradient by up to a quarter, or by 0.04 × 10²¹ V/m² where it is small.", "Where the asymmetry is near 1, Vzz's sign and axis say little."]}, "run_times": {"this_property": ["Our DFT code, r²SCAN single point with electric field gradients, 2 runs (11 atoms): 9 s (432 k-points) and 17 s (960 k-points) on 16 vCPUs (AMD EPYC)."]}}